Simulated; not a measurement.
{"formula": "SnS2O6F2", "space_group": "P2_1/c", "property": "surface energy and band edges", "of": {"face": "(1 0 0)", "termination": "O (out of SnO), with Sn (out of SnO) at 0.18 Å and O at 0.66 Å beneath it as cut"}, "method": {"name": "r²SCAN+rVV10 on a slab, with HSE06 for the band edges that are marked so", "program": "dft", "known_error": "In our tests on ten faces, ionisation energies were on average 0.4 eV off in HSE06 and 0.8 in r²SCAN, and up to 1.1 and 1.7 too low (MgO), and seven faces' affinities 0.3 and 0.4 eV off on average, and up to 0.9 and 1.2; the surface energy is untested."}, "notes": ["The band edges are the crystal's own, and leave out the face's states in the gap.", "Layers, chains or molecules can stay where the learned potential left them, with forces under the limit, so the outer atoms' moves are unsure.", "The cut isn't flat, but goes round some atoms.", "The cut breaks only long contacts, 6.2 Sn–O (2.66 to 2.70 Å) per nm², for the two new faces together.", "The slab is bare and stoichiometric. A learned potential (PET-OMat) chose its cut and starting positions, from which r²SCAN+rVV10 relaxed it, with its middle held. A reconstruction may have been missed.", "The values leave out spin–orbit coupling.", "The remaining notes are on the crystal's structure and ground state.", "The gap in r²SCAN+rVV10 is typically 20 to 30% too narrow, by our tests."], "structure": {"cell": {"a": 5.161, "b": 9.409, "c": 13.729, "beta": 111.14}, "sites": [["Sn", "4e", 0.011, 0.1982, 0.1669], ["S", "4e", 0.1571, 0.1855, 0.9302], ["S", "4e", 0.4556, 0.0066, 0.6885], ["O", "4e", -0.026, 0.0654, 0.9005], ["O", "4e", 0.1113, 0.2052, 0.3512], ["O", "4e", 0.2022, 0.2435, 0.033], ["O", "4e", 0.2454, 0.0886, 0.7116], ["O", "4e", 0.3236, 0.584, 0.8259], ["O", "4e", 0.461, 0.1168, 0.2421], ["F", "4e", 0.2925, 0.5617, 0.0795], ["F", "4e", 0.4531, 0.1251, 0.9425]], "relaxed_in": "r²SCAN+rVV10", "starting_structure": "a measured one from the Crystallography Open Database", "slab": {"atoms": 220, "thickness_A": 24.1, "surface_cell": {"a": 9.41, "b": 13.73, "gamma": 90.0}}}, "values": {"surface_energy_J_per_m2": 0.22, "ionisation_energy_eV": 6.96, "electron_affinity_eV": 2.19, "ionisation_energy_hse06_eV": 7.42, "electron_affinity_hse06_eV": 1.79, "gap_at_face_eV": 4.65, "empty_surface_states_below_conduction_bottom_eV": 0.12, "tensile_surface_stress_averaged_over_directions_N_per_m": 0.3, "outer_atoms_move_out_from_slab_middle_A": {"O": -0.26}}, "ground_state": {"method": "r²SCAN+rVV10", "program": "dft", "energy_above_hull_meV_per_atom": 47, "magnetic_order": "none"}, "notes_on_the_results": {"notes": ["The remaining notes are on the crystal's structure and ground state.", "Its volume ends 5% smaller than in the measured structure from which it began. The calculation leaves out thermal and zero-point expansion."]}, "run_times": {"this_property": ["The learned potential PET-OMat, first guess at the structure, which DFT may not use (44 atoms): 20 s on 4 vCPUs (AMD EPYC).", "The learned potential PET-OMat, screening and relaxations of candidate slabs, 4 runs: from 4.8 min (at most 128 atoms, 1 face) to 26 min (at most 200 atoms, 10 faces) on 16 vCPUs (AMD EPYC), summing to 47 min.", "r²SCAN+rVV10 relaxation in a fixed cell, 9 runs (cell with vacuum): from 33 s (44 atoms, 8 k-points, 9 steps) to 3.2 min (88 atoms, 8 k-points, 18 steps) on 16 vCPUs, summing to 15 min.", "r²SCAN+rVV10 single point, 13 runs: from 9 s (44 atoms, 6 k-points, cell with vacuum) to 3.7 min (220 atoms, 6 k-points, cell with vacuum) on 16 vCPUs, summing to 10 min.", "r²SCAN+rVV10 single point, 3 runs (44 atoms): from 26 s (24 k-points) to 74 s (12 k-points, cell with vacuum) on 4 vCPUs (Intel Xeon), summing to 2.8 min.", "r²SCAN+rVV10 single point with band energies, 5 runs: from 10 s (44 atoms, 16 k-points, bands at 1 k-point) to 3.5 min (220 atoms, 6 k-points, bands at 12 k-points, cell with vacuum) on 16 vCPUs, summing to 8.4 min.", "r²SCAN+rVV10 single point with band energies (44 atoms, 8 k-points, bands at 1 k-point): 13 s on 4 vCPUs (AMD EPYC).", "HSE06 single point with band energies (44 atoms, 8 k-points, bands at 3 k-points): 52 s on 16 vCPUs (AMD EPYC).", "HSE06 single point, 4 runs (cell with vacuum): from 48 s (44 atoms, 6 k-points) to 4.4 min (132 atoms, 2 k-points) on 16 vCPUs, summing to 7.0 min.", "Together these used 24 vCPU-hours.", "These runs were for 5 cuts of its faces together."]}}